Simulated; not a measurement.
{"formula": "ZnTiF6", "space_group": "R-3", "property": "point defect", "of": {"defect": "interstitial Ti"}, "method": {"name": "HSE06 supercell at one k-point, with the atoms held where r²SCAN left them after a search in PBEsol, and corrected for its size", "program": "VASP 6.6.1, with our DFT code for the band gap and the permittivities, and pydefect 0.10.1 for the correction"}, "notes": ["Charges from +4 to 0 were calculated, in a supercell of 64 atoms whose images lie 10.3 Å apart. There, at one mean-value k-point, away from Γ, VASP relaxed 15 defect structures with PBEsol, and then, with r²SCAN, the best at each charge that the defect held. A relaxation stops, often at its first step in the second functional, once it is predicted to gain under 4 meV more in the first or 8 meV in the second, and that gain is counted. One that runs out of steps may have up to 50 meV left. The size correction (after Kumagai and Oba) uses a static permittivity of 8.3 to 9.2 by axis.", "VASP then ran HSE06 on five of the defect's structures and on the perfect cell, with the atoms held. Those are the states that were stable in r²SCAN or might become so, with any other spin that lay lowest in PBEsol but that neither of the two could hold, and the hybrid hasn't tested any other charge. The valence-band top is the perfect cell's highest level, moved by r²SCAN's step from its k-point to the true top, and the gap of 6.5 eV is HSE06's by our DFT code.", "Only its likeliest places were calculated, so a lower one may have been missed.", "The remaining notes are on the crystal's structure and ground state.", "The gap of a halide in r²SCAN is typically 25 to 35% too narrow, by our tests."], "caution": "Some of these results are doubtful; see the notes after them.", "structure": {"cell": {"a": 5.147, "c": 13.513}, "sites": [["Zn", "3a", 0, 0, 0], ["Ti", "3b", 0, 0, 0.5], ["F", "18f", 0.0135, 0.4004, 0.2468]], "relaxed_in": "r²SCAN", "starting_structure": "a calculated one from the Materials Project"}, "values": {"stable_charges": null, "transition_levels": null}, "ground_state": {"method": "r²SCAN", "program": "our DFT code", "energy_above_hull_meV_per_atom": 0, "magnetic_order": "none"}, "notes_on_the_results": {"notes": ["Its levels in HSE06 aren't settled, since not every run finished soundly.", "Counting from the valence-band top, the study from r²SCAN's energies, in the same gap, has (+4/+3) at 3.08 eV; (+3/+2) at 4.27 eV; (+2/+1) at 5.29 eV; (+1/0) at 6.29 eV.", "These further numbers aren't settled. By HSE06's own states, at +4, +3 and +2, (+4/+3) lies 2.80 eV above the valence-band top, and (+3/+2) lies 2.41 eV below the conduction-band bottom.", "The remaining notes are on the crystal's structure and ground state.", "An estimate puts this formula's other structure higher. It rests on a stored DFT result in ABINIT's r²SCAN, shifted by a fit to the scale of our DFT code's r²SCAN. Only the shift depends on a structure that a learned potential relaxed."], "on_the_method": {"known_error": "This sort of defect wasn't checked systematically, but donors' levels deeper than 0.1 eV were 0.3 eV from measured ones on average, and anion vacancies' 0.5 eV."}}, "run_times": {"this_property": ["Our DFT code, r²SCAN single point (8 atoms, 98 k-points): 4 s on 4 vCPUs (AMD EPYC).", "Our DFT code, HSE06 single point (8 atoms, 4×4×4 k-mesh): 8 s on 16 vCPUs (AMD EPYC).", "Our DFT code, r²SCAN single point with band energies (8 atoms, 6×6×6 k-mesh, bands at 4 k-points): 6 s on 4 vCPUs (Intel Xeon).", "Our DFT code, r²SCAN DFPT Γ-point phonons, permittivity and Born charges with their ground state (8 atoms, 98 k-points, further k-points of its own for the field's response): 15 s on 16 vCPUs (AMD EPYC).", "pydefect, finite-size charge corrections, 21 runs: 2 to 3 s each on 4 vCPUs, summing to 44 s.", "Its runs, timed or not, include those on the perfect crystal, and the semilocal search for the defect's structures."]}}